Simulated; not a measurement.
{"formula": "Sr3(PO4)2", "space_group": "R-3m", "property": "relaxed structure and ground state", "method": {"name": "r²SCAN+D3", "program": "dft", "in_general": "The crystal is relaxed with density functional theory in a plane-wave PAW code, using r²SCAN+D3, with spin. That is r²SCAN, a meta-GGA functional, with the D3(BJ) correction for dispersion forces. DFT starts from a learned potential's guess (PET-MAD or PET-OMat) where that lies near the starting structure, and from the starting structure too where the guess goes far. A few collinear magnetic orders are tried wherever a moment survives, and the relaxation keeps the starting symmetry unless such an order lowers it. All this is at 0 K, for perfectly ordered crystals, without zero-point energy, spin–orbit coupling or a Hubbard U. D3 adds an attraction between pairs of atoms, whose strength goes by their elements and their numbers of neighbours. It is used with Becke–Johnson damping and without its three-body term. D4 has one, but its pair terms differ too, since they depend on charges and have other fitted numbers. In the binding between layers, chains or molecules, that difference outweighed the triples in about half of 38 crystals that we compared. For some elements the pairs' strength can change abruptly with the number of neighbours, which put steps of up to 75 meV per atom in the energies of their measured crystals as we scaled the cells. Such steps turned up with Cr, Mn, Fe, Co, Ni, Ge, Mo, Tc, Ru, Pd, In, Sn, W, Re, Tl and Pb, though seldom with some of them."}, "structure": {"cell": {"a": 5.365, "c": 19.744}, "sites": [["Sr", "3a", 0, 0, 0], ["Sr", "6c", 0, 0, 0.2063], ["P", "6c", 0, 0, 0.4067], ["O", "6c", 0, 0, 0.3292], ["O", "18h", 0.1565, 0.8435, 0.5666]], "relaxed_in": "r²SCAN+D3", "starting_structure": "a measured one from the Crystallography Open Database", "before_relaxation": {"space_group": "R-3m", "cell": {"a": 5.388, "c": 19.786}, "sites": [["Sr", "3a", 0, 0, 0], ["Sr", "6c", 0, 0, 0.2067], ["P", "6c", 0, 0, 0.4065], ["O", "6c", 0, 0, 0.3284], ["O", "18h", 0.1562, 0.8438, 0.5669]]}}, "values": {"volume_Å3_per_atom": 12.62, "density_g_per_cm3": 4.58, "formation_energy_eV_per_atom": -3.218, "band_gap_eV": 6.54, "least_direct_gap_eV": 6.66, "magnetic_order": "none"}, "measured": ["Measured at 300 K: a = 5.388 Å and c = 19.786 Å (Ji et al., The Journal of Physical Chemistry C, 2015; COD 1529463). The relaxed volume is 1.1% smaller. In the measured cell, the relaxed fractional coordinates put every atom within 0.02 Å of its measured place."], "notes_on_the_results": {"notes": ["Relaxed Sr₃(PO₄)₂: space group R-3m, 13 atoms in the primitive cell, 12.62 Å³ per atom, 4.58 g/cm³", "Neighbours: Sr1 has 12 O (6 at 2.57 and 6 at 3.10 Å). Sr2 has 10 O (1 at 2.43, 3 at 2.66 and 6 at 2.74 Å). P has 4 O (1 at 1.53 and 3 at 1.55 Å). O1 has 1 P at 1.53 Å and 4 Sr (1 at 2.43 and 3 at 3.10 Å). O2 has 1 P at 1.55 Å and 4 Sr (1 at 2.57, 1 at 2.66 and 2 at 2.74 Å). The shortest Sr–P distance is 3.27 Å and Sr–Sr 3.47 Å.", "Formation energy: −3.218 eV per atom, from fcc Sr (space group Fm-3m, ferromagnetic in r²SCAN+D3, unlike the real metal; the moments lower it by about 8 meV per atom), black P (space group Cmce; measured enthalpies usually start from red P or else from white P, which lies higher) and O₂ molecules.", "Magnetism: no moments survive from a start with parallel spins.", "Band gap (r²SCAN+D3): 6.54 eV, indirect, from the zone-boundary point k = (0, 0, 1.5) to Γ. The least direct gap is 6.66 eV, at a point near k = (0.1, 0.01, 1.46). Here k is in the reciprocal axes of the conventional cell."]}, "run_times": {"this_calculation": ["r²SCAN+D3 single point, 2 runs (13 atoms): 7 s (108 k-points, spin-polarised) and 7 s (245 k-points) on 4 vCPUs (AMD EPYC).", "r²SCAN+D3 relaxation (13 atoms, 108 k-points, 6 steps): 8 s on 4 vCPUs (AMD EPYC).", "r²SCAN+D3 single point with band energies, 4 runs (13 atoms, 108 k-points): from 6 s (bands at 15 k-points) to 11 s (bands at 51 k-points) on 4 vCPUs (AMD EPYC), summing to 30 s.", "s-dftd3, D3 dispersion energies at several volumes (13 atoms): 2 s on 4 vCPUs (AMD EPYC).", "Together these used 3.6 vCPU-minutes."]}}